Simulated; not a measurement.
{"formula": "BP", "crystal": "BP", "space_group": "F-43m", "property": "how much a point defect lowers the lattice thermal conductivity", "of": {"defect": "O between the atoms", "charge": 0, "unpaired_electrons": 0, "masses_amu": {"O": 16.0}, "1e20_per_cm3_as_percent_of_the_atoms": 0.12}, "series": ["Defects between the atoms in BP, at a charge of 0, as scatterers of heat", "O between the atoms in BP, at each charge, as a scatterer of heat", "O between the atoms in different crystals, at a charge of 0, as a scatterer of heat"], "method": {"programs": "VASP 6.6.1 for the forces, phono3py 4.13 for three-phonon scattering and the Boltzmann equation, FourPhonon 1.3 for four-phonon scattering, and our own scripts for the sum over the three lowest branches, isotope scattering (by Tamura's formula), relaxations, force constants and T-matrix", "steps": ["The defect's spin and starting structure were taken from a separate search of ours in VASP, among several structures. By that search's energies in r²SCAN, set against HSE06's band edges, this is its stable charge for Fermi levels from 0 to 1.96 eV above the valence-band top, in a gap of 1.96 eV.", "It was relaxed in r²SCAN in supercells of 64 and 216 sites, and from r²SCAN's structure in HSE06 and in PBEsol in 64, each at that method's own lattice constants. Since one k-point can distort a defect in the small supercell, r²SCAN relaxed it there with 4 symmetric ones, and the force that one alone then leaves was taken out of the other two methods' relaxations. Its distances and stretching constants are given for the large supercell in r²SCAN, and for the small one in the other two.", "In each of those, force constants were calculated for the guest and its first neighbours, and for any far-moved or spin-bearing atoms and their neighbours, by moves of ±0.02 Å, with symmetry used for equivalent atoms. In r²SCAN's small supercell that was done for the nearest 17 atoms, out to about the second neighbours, and every method takes the outer ones' part from there. HSE06 and PBEsol take the change from the small supercell to the large one from r²SCAN. Further out, to about 9 Å, the change in the force constants comes from the defect's strain and the pure crystal's third-order constants.", "Each phonon's rate of scattering is the T-matrix's, which holds to all orders for one defect in an endless crystal (after Mingo and others, 2010). It's averaged over the defect's orientations, multiplied by the concentration, and added to the phonon's other rates. A rate that is given for a frequency is a weighted mean over the phonons within about 12% of it, each scaled to it as the fourth power (or within about 20% and as the square, for the pure crystal's). So near a sharp resonance it can be far from the rate at that very frequency. Mass and bonds interfere, so their separate parts don't add up to the whole. A resonance here is a frequency at which one scattering channel's phase shift rises through an odd multiple of π/2, where that channel scatters as strongly as it can. It may be sharp or very broad, and is counted only if the shift goes on by at least 0.1π before it falls back. The shifts are found with the crystal's spectrum smoothed over about 0.2% of its highest frequency, so a resonance that needs a sharper feature of that spectrum, such as a flat band's edge, isn't counted. In 200 tests on coarser grids of frequencies and wavevectors, 96% gave the same result within 3%. In the others the lowest resonance moved by up to 60%, or was found on only one grid.", "The pure crystal was relaxed in each method, at 0 K and with no thermal expansion. HSE06's was relaxed in r²SCAN with the hybrid's change in the forces and stress added, as found in a supercell of 64 atoms.", "Its harmonic force constants come from moving each atom by ±0.02 Å, in r²SCAN in a supercell of 216 atoms. HSE06's and PBEsol's are those, plus the method's own difference from r²SCAN in 64 atoms. Each supercell has one k-point, away from Γ, and a cutoff of 420 eV. The dipoles' long-range part has VASP's Born charges in PBEsol, and the electronic permittivity in r²SCAN from our DFT code.", "Its third- and fourth-order constants were fitted to the forces in small, randomly shaken supercells, in r²SCAN and in PBEsol. HSE06 has no fit of its own. It takes r²SCAN's, with the third order multiplied by 1.04, the ratio of the two methods' cubic forces in one shaken supercell.", "The conductivity is the lattice's alone, with three-phonon, four-phonon and natural isotope scattering, and is a mean over directions unless one is named. Relaxation times were summed over a mesh of 29,791 wavevectors, except in the three lowest branches, which our own script summed over 6,000 distinct ones that crowd towards Γ. There the three- and four-phonon rates are interpolated, with the three-phonon ones near Γ calculated on meshes two and four times as fine. For longer waves than were calculated, both are taken to fall as the square of the frequency. What the full solution of the Boltzmann equation adds to the relaxation times' result was taken from a mesh of 9,261 wavevectors, and the tunnelling between branches was added."], "known_error": "This method missed our pass mark against measurements at 300 K. For 11 impurities that give few free carriers, r²SCAN's added thermal resistivity is typically off by a factor of 1.6, either way, where the mark was 1.5. The worst three are off by 2.5 to 3, and the conductivity itself typically by 22%. Of 21 pairs of their samples that differ clearly, 15 are in the right order. A twelfth impurity gave no result. No interstitial is in that check. The change in the force constants is cut off beyond the nearest atoms, in every method alike. Against r²SCAN's own forces for a frozen sound wave, on ten dopants, that put the bonds' part of the scattering off by about 10% in the middle of the acoustic band, and by a typical factor of 1.5 (2.7 at worst) at the lowest frequencies tested, either way. Against published calculations of 12 defects, r²SCAN's added resistivity is within 40% for nine. For three shallow dopants it's about two to four times smaller than theirs, which we haven't explained."}, "results": {"r²SCAN": {"mean_conductivity_at_300_K_W_per_m_K": {"pure": 452, "1e17 per cm³": 451, "1e18 per cm³": 443, "1e19 per cm³": 391, "1e20 per cm³": 239, "1e21 per cm³": 94.1}, "defects_per_cm3_that_lower_it_by": {"a tenth": 6.8e+18, "half": 1.2e+20}, "with_1e20_defects_per_cm3": {"fall_at_300_K_percent": 47, "added_thermal_resistivity_at_300_K_m_K_per_kW": 2.0, "conductivity_at_300_K_with_part_of_the_scattering_W_per_m_K": {"the change of the bonds alone, as if the guest had no mass": 232}, "other_conductivities_W_per_m_K": {"at 200 K": {"pure": 903, "with_defects": 393}, "at 400 K": {"pure": 297, "with_defects": 177}, "at 600 K": {"pure": 177, "with_defects": 121}, "with boundaries that limit free paths to 20 nm, at 300 K": {"pure": 34.1, "with_defects": 28.8}, "with boundaries that limit free paths to 100 nm, at 300 K": {"pure": 105, "with_defects": 70.3}, "with boundaries that limit free paths to 1000 nm, at 300 K": {"pure": 272, "with_defects": 142}}, "below_which_half_of_the_heat_is_carried_by_relaxation_times_at_300_K": {"frequency_THz": {"pure": 5.7}, "free_path_nm": {"pure": 540}}, "mean_scattering_rates_of_phonons_at_300_K_per_ns": {"1.5 THz": {"by_the_defects": 38, "by_their_bonds_alone": 0.019, "in_the_pure_crystal": 2.3}, "2 THz": {"by_the_defects": 0.35, "by_their_bonds_alone": 0.11, "in_the_pure_crystal": 4.8}, "3 THz": {"by_the_defects": 0.48, "by_their_bonds_alone": 19, "in_the_pure_crystal": 7.2}, "4 THz": {"by_the_defects": 2.2, "by_their_bonds_alone": 23, "in_the_pure_crystal": 6.8}, "6 THz": {"by_the_defects": 81, "by_their_bonds_alone": 23, "in_the_pure_crystal": 15}, "8 THz": {"by_their_bonds_alone": 65, "in_the_pure_crystal": 36}}}, "the_guest's_neighbours": [{"to": "1 B", "distance_Å": 1.39, "stretching_constant_eV_per_Å2": 27.1}, {"to": "1 P", "distance_Å": 1.53, "stretching_constant_eV_per_Å2": 37.1}, {"to": "1 P", "distance_Å": 2.4, "stretching_constant_eV_per_Å2": 4.2}, {"to": "1 B", "distance_Å": 2.42, "stretching_constant_eV_per_Å2": 4.1}, {"to": "1 P", "distance_Å": 2.57, "stretching_constant_eV_per_Å2": 4.0}], "principal_stiffnesses_against_moving_that_atom_alone_eV_per_Å2": {"O": [1.7, 7.7, 77.7]}}, "HSE06": {"mean_conductivity_at_300_K_W_per_m_K": {"pure": 513, "1e17 per cm³": 511, "1e18 per cm³": 496, "1e19 per cm³": 413, "1e20 per cm³": 229, "1e21 per cm³": 99.9}, "defects_per_cm3_that_lower_it_by": {"a tenth": 3.8e+18, "half": 7.2e+19}, "with_1e20_defects_per_cm3": {"fall_at_300_K_percent": 55, "added_thermal_resistivity_at_300_K_m_K_per_kW": 2.4, "conductivity_at_300_K_with_part_of_the_scattering_W_per_m_K": {"the change of the bonds alone, as if the guest had no mass": 316}, "other_conductivities_W_per_m_K": {"at 200 K": {"pure": 1010, "with_defects": 389}, "at 400 K": {"pure": 339, "with_defects": 171}, "at 600 K": {"pure": 202, "with_defects": 119}, "with boundaries that limit free paths to 20 nm, at 300 K": {"pure": 35.3, "with_defects": 29.8}, "with boundaries that limit free paths to 100 nm, at 300 K": {"pure": 112, "with_defects": 72.9}, "with boundaries that limit free paths to 1000 nm, at 300 K": {"pure": 305, "with_defects": 137}}, "below_which_half_of_the_heat_is_carried_by_relaxation_times_at_300_K": {"frequency_THz": {"pure": 5.9}, "free_path_nm": {"pure": 550}}, "mean_scattering_rates_of_phonons_at_300_K_per_ns": {"1.5 THz": {"in_the_pure_crystal": 2.2}, "2 THz": {"in_the_pure_crystal": 4.2}, "3 THz": {"in_the_pure_crystal": 6.2}, "4 THz": {"in_the_pure_crystal": 6.6}, "6 THz": {"in_the_pure_crystal": 12}, "8 THz": {"in_the_pure_crystal": 32}}}, "lowest_resonance": {"frequency_THz": 3.8}, "the_guest's_neighbours": [{"to": "1 B", "distance_Å": 1.39, "stretching_constant_eV_per_Å2": 28.6}, {"to": "1 P", "distance_Å": 1.53, "stretching_constant_eV_per_Å2": 39.4}, {"to": "1 B", "distance_Å": 2.37, "stretching_constant_eV_per_Å2": 4.2}, {"to": "1 P", "distance_Å": 2.39, "stretching_constant_eV_per_Å2": 4.3}, {"to": "1 P", "distance_Å": 2.52, "stretching_constant_eV_per_Å2": 4.1}], "principal_stiffnesses_against_moving_that_atom_alone_eV_per_Å2": {"O": [2.8, 6.8, 80.6]}}, "PBEsol": {"no_result": "Set in the endless crystal, the defect's force constants in PBEsol leave one distortion unstable, though the supercell showed no clear instability. So it lies too near an instability for harmonic scattering rates."}}, "structure": {"host": {"cell_in_Å": {"r²SCAN": {"a": 4.532}, "HSE06": {"a": 4.516}, "PBEsol": {"a": 4.521}}, "sites_in_r²SCAN": [["B", "4a", 0.0, 0.0, 0.0], ["P", "4c", 0.25, 0.25, 0.25]], "starting_structure": "a measured one from the Crystallography Open Database"}, "the_guest's_place_in_r²SCAN_as_fractions_of_the_cell": [0.547, 0.18, 0.631], "nearby_atoms_in_r²SCAN_in_Å_from_the_guest_with_x_along_a_and_y_in_the_plane_of_a_and_b": [["O", 0.0, 0.0, 0.0], ["B", -0.46, -1.03, -0.82], ["P", 1.17, 0.58, 0.8], ["P", -1.48, 0.25, -1.87], ["B", -0.13, 1.59, 1.82], ["P", -1.45, -2.07, 0.49], ["B", 2.15, 1.53, -0.54], ["P", 0.9, -2.01, -1.78], ["B", 2.12, -0.79, 1.73], ["B", -2.46, 1.41, -0.61], ["P", -1.31, 2.56, 0.55], ["B", -2.46, -0.82, 1.64], ["P", -1.3, 0.33, 2.79], ["B", -0.23, 1.41, -2.85], ["P", 0.92, 2.56, -1.69], ["B", -0.22, -3.08, 1.65]]}, "notes": {"on all the methods": ["These values are for this defect alone, spread at random, with no clusters or precipitates. The higher concentrations may be far more than the crystal can dissolve.", "Spin–orbit coupling is left out.", "In r²SCAN, the added resistivity at 1e20 per cm³ changes by 0.34% without the finest mesh of wavevectors, by relaxation times, and by 0.66% if the second neighbours' own force constants come from the strain alone.", "In the small supercell, one k-point leaves a force of up to 0.18 eV/Å in r²SCAN on the structure that was relaxed with several. So the defect feels its periodic images strongly there, and the other methods' differences from r²SCAN are less sure.", "The pure crystal's own force constants and scattering rates were calculated once beforehand, in 77 core-hours, which the runs below leave out."], "on r²SCAN": ["The guest is held so loosely that it would move by 0.35 Å (root mean square) along its softest direction at 300 K, against 0.05 Å in the pure crystal. Harmonic force constants describe that poorly, so these values are rough."]}, "run_times": ["r²SCAN relaxation in VASP, 2 runs (65 atoms): 529 to 545 s each on 32 vCPUs (AMD EPYC, Intel Xeon).", "r²SCAN relaxation in VASP, 3 runs (65 to 217 atoms): 40 to 1,636 s each on 16 vCPUs (AMD EPYC, Intel Xeon).", "r²SCAN force constants in VASP, 10 runs (65 to 217 atoms): 805 to 1,739 s each on 16 vCPUs (AMD EPYC, Intel Xeon).", "the change in the force constants, and the supercell's stability, 4 runs: 2 s each on 4 vCPUs (AMD EPYC, Intel Xeon).", "the T-matrix, and the Boltzmann equation in phono3py, 2 runs: 261 to 277 s each on 16 vCPUs (AMD EPYC, Intel Xeon).", "the scattering's phase shifts, for any resonances, 2 runs: 84 s each on 16 vCPUs (AMD EPYC).", "HSE06 relaxation in VASP (65 atoms): 390 s on 16 vCPUs (Intel Xeon).", "HSE06 force constants in VASP, 2 runs (65 atoms): 547 to 2,330 s each on 16 vCPUs (AMD EPYC, Intel Xeon).", "PBEsol relaxation in VASP (65 atoms): 51 s on 16 vCPUs (Intel Xeon).", "PBEsol force constants in VASP (65 atoms): 408 s on 16 vCPUs (AMD EPYC).", "the T-matrix, and the Boltzmann equation in phono3py, with no result: 27 s on 16 vCPUs (AMD EPYC)."]}